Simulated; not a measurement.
{"title": "Ir dissolved in WC", "series": ["Guests in WC, between the sites", "Guests in WC, on the C site", "Guests in WC, on the W site", "Ir in conducting carbides, between the sites", "Ir in conducting carbides, on a metal's site", "Ir in conducting carbides, on a non-metal's site"], "method": "Plane-wave PAW DFT in our DFT code, in a neutral periodic cell of the ideal crystal, of fixed size, at 0 K, with no zero-point energy or spin–orbit coupling. The learned potential PET-OMat-S 1.0 proposed starting structures, and gives none of the values. r²SCAN relaxed them with quicker settings: a 2×2×2 k-mesh, a smearing of 0.2 eV, coarser grids, larger cores for a host's late metals, and plane waves that fade out around 390 eV. r²SCAN's energies are single points at those structures, on a 6×6×6 mesh (interpolated from a coarser one) with that cutoff at 570 eV and a search for lower electronic and magnetic states, and are extrapolated from a smearing of 0.1 eV to none. PBEsol, RPBE and optB86b-vdW gave single points on the coarse mesh, with spin only where r²SCAN has moments and with those structures stretched to each one's own lattice, and take r²SCAN's correction for the mesh.", "definitions": "A solution energy is that of putting one guest atom in the crystal, and is positive where that costs energy. The guest comes from face-centred cubic Ir. A removed host atom goes to a reservoir at either of two limits. Each is where the host meets that pure element (body-centred cubic W; diamond) or, if that comes first, where the other element's vacancies cost nothing. Each method has its own limits, which are named as in r²SCAN. These are outer bounds, which ignore antisites, the host's other compounds and any that the guest would form. A relaxation volume is by how much the defect would swell the crystal at a fixed shape (which the bulk modulus also assumes), from the cell's pressure. The strain energy is roughly what that swelling would take off the solution energy, and hasn't been taken off. A route's highest saddle includes the making of any vacancy, and so is its activation energy in equilibrium, along its easiest direction. Routes and sites that aren't listed aren't compared, and may be lower.", "known_errors": "These solution energies haven't been checked against measurements. Interstitials' barriers in compounds haven't been checked against measurements. In compounds, activation energies were on average 51% off the measured ones, and 9 of 10 were too high. That misses our mark for the values. In tests, a final mesh 1.6 times as dense moved 9 solution energies by 0.03 eV on average (0.9% of their size, and 0.06 eV at most). Cells of twice the size moved 15 solution energies by 0.05 eV on average (1.4% of their size, and 0.19 eV at most). VASP in our DFT code's place moved 9 solution energies by 0.01 eV on average (0.3% of their size, and 0.03 eV at most).", "doubts": ["Some of these results are doubtful; see the notes after them."], "host": {"name": "WC", "structure": "WC type", "space_group": "P-6m2 (187)", "r²SCAN lattice constants, Å": [2.913, 2.913, 2.836], "r²SCAN bulk modulus, GPa": 404, "supercell": "128 sites, at least 11.34 Å from their images", "formation energy, eV per atom": {"r²SCAN": -0.23, "PBEsol": -0.25, "RPBE": -0.2, "optB86b-vdW": -0.25}, "r²SCAN mean Bader charges, e": {"W": 1.49, "C": -1.49}, "r²SCAN chemical potentials, in eV from the pure elements'": {"W-rich": {"W": 0.0, "C": -0.46}, "C-rich": {"W": -0.46, "C": 0.0}}}, "sites": {"on the W site": {"solution energy, eV": {"against pure W": {"r²SCAN": 1.9, "PBEsol": 1.9, "RPBE": 1.87, "optB86b-vdW": 1.96}, "W-rich": {"r²SCAN": 1.9, "PBEsol": 1.9, "RPBE": 1.87, "optB86b-vdW": 1.96}, "C-rich": {"r²SCAN": 1.44, "PBEsol": 1.41, "RPBE": 1.47, "optB86b-vdW": 1.47}}, "agreement": "r²SCAN, PBEsol, RPBE and optB86b-vdW put its value against pure W from 1.87 to 1.96 eV, a spread of 5% of r²SCAN's value.", "in r²SCAN": {"guest's nearest atoms' distances, Å": {"C": [2.21, 2.21, 2.21, 2.21, 2.22, 2.22], "W": [2.84, 2.84]}, "guest's Bader charge, e": 0.27, "guest's Bader volume, Å³": 14.0, "guest's moment, μB": 0.0, "relaxation volume, Å³": -0.8, "those distances in the perfect crystal, Å": {"C": [2.2, 2.2, 2.2, 2.2, 2.2, 2.2], "W": [2.84, 2.84]}, "guest's distance from the site, Å": 0.0, "largest move of a host atom, Å": 0.03, "strain energy of the fixed cell, eV": 0.0, "atoms around the guest (x y z from it, Å)": "C 0.00 1.71 -1.41; C 0.00 1.71 1.41; C -1.48 -0.85 1.41; C -1.48 -0.85 -1.41; C 1.48 -0.85 1.41; C 1.48 -0.85 -1.41; W 0.00 0.00 -2.84; W 0.00 0.00 2.84; W -1.45 2.53 0.00; W -2.91 -0.01 0.00; W 1.45 2.53 0.00; W -1.46 -2.52 0.00; W 2.91 -0.01 0.00; W 1.47 -2.52 0.00"}}, "on the C site": {"solution energy, eV": {"against pure C": {"r²SCAN": 8.09, "PBEsol": 8.18, "RPBE": 7.76, "optB86b-vdW": 7.98}, "W-rich": {"r²SCAN": 7.63, "PBEsol": 7.69, "RPBE": 7.35, "optB86b-vdW": 7.49}, "C-rich": {"r²SCAN": 8.09, "PBEsol": 8.18, "RPBE": 7.76, "optB86b-vdW": 7.98}}, "agreement": "r²SCAN, PBEsol, RPBE and optB86b-vdW put its value against pure C from 7.76 to 8.18 eV, a spread of 5% of r²SCAN's value.", "in r²SCAN": {"guest's nearest atoms' distances, Å": {"W": [2.31, 2.31, 2.31, 2.53, 2.53, 2.53], "C": [2.41, 2.99, 2.99, 2.99, 2.99, 2.99, 2.99]}, "guest's Bader charge, e": -0.86, "guest's Bader volume, Å³": 15.3, "guest's moment, μB": 0.0, "relaxation volume, Å³": 16.0, "those distances in the perfect crystal, Å": {"W": [2.2, 2.2, 2.2, 2.2, 2.2, 2.2], "C": [2.84, 2.84]}, "guest's distance from the site, Å": 0.37, "largest move of a host atom, Å": 0.34, "strain energy of the fixed cell, eV": 0.24, "atoms around the guest (x y z from it, Å)": "W -1.74 1.00 -1.15; W 0.00 -2.01 -1.15; W 1.74 1.01 -1.15; C 0.00 0.00 -2.41; W 0.00 -1.74 1.84; W 1.51 0.87 1.84; W -1.51 0.87 1.84; C 1.46 -2.58 0.38; C 2.97 0.02 0.38; C -1.47 -2.58 0.38; C 1.50 2.56 0.38; C -2.97 0.02 0.38; C -1.51 2.56 0.38; C 0.00 0.00 3.21"}}, "added, as an interstitial": {"solution energy, eV": {"r²SCAN": 11.65, "PBEsol": 11.76, "RPBE": 11.22, "optB86b-vdW": 11.57}, "agreement": "r²SCAN, PBEsol, RPBE and optB86b-vdW put it from 11.22 to 11.76 eV, a spread of 5% of r²SCAN's value.", "in r²SCAN": {"form": "The guest lies off the sites, 1.46 Å from the nearest.", "guest's nearest atoms' distances, Å": {"C": [1.88, 1.99, 2.03], "W": [2.35, 2.35, 2.41, 2.41]}, "guest's Bader charge, e": -0.62, "guest's Bader volume, Å³": 13.2, "guest's moment, μB": 0.0, "relaxation volume, Å³": 24.3, "atoms around the guest (x y z from it, Å)": "C 1.35 1.31 0.00; C -0.38 -1.96 0.00; C -1.86 0.80 0.00; W 1.34 -1.10 -1.58; W 1.34 -1.10 1.58; W -0.26 1.83 -1.55; W -0.26 1.83 1.55; W -1.81 -0.97 -1.47; W -1.81 -0.97 1.47; C 1.25 0.80 -2.85; C 1.25 0.80 2.85; C 2.70 -1.78 0.00; C -0.24 -1.79 -2.86; C -0.24 -1.79 2.86; C -0.25 3.38 0.00; C -1.70 0.80 -2.85; C -1.70 0.80 2.85", "strain energy of the fixed cell, eV": 0.56}}}, "compared": {"W-rich": {"lowest of these sites": {"r²SCAN": "W site", "PBEsol": "W site", "RPBE": "W site", "optB86b-vdW": "W site"}, "each route's highest saddle over the guest on its lowest site, eV": {"as an interstitial": {"r²SCAN": 10.65, "PBEsol": 10.37, "RPBE": 10.14, "optB86b-vdW": 10.29}, "by W vacancies": {"r²SCAN": 10.14, "PBEsol": 10.48, "RPBE": 9.46, "optB86b-vdW": 10.08}, "by C vacancies": {"r²SCAN": 10.69, "PBEsol": 10.44, "RPBE": 9.96, "optB86b-vdW": 10.21}}, "lowest of these routes": {"r²SCAN": "by W vacancies", "PBEsol": "as an interstitial", "RPBE": "by W vacancies", "optB86b-vdW": "by W vacancies"}}, "C-rich": {"lowest of these sites": {"r²SCAN": "W site", "PBEsol": "W site", "RPBE": "W site", "optB86b-vdW": "W site"}, "each route's highest saddle over the guest on its lowest site, eV": {"as an interstitial": {"r²SCAN": 11.11, "PBEsol": 10.86, "RPBE": 10.55, "optB86b-vdW": 10.78}, "by W vacancies": {"r²SCAN": 9.68, "PBEsol": 9.98, "RPBE": 9.06, "optB86b-vdW": 9.59}, "by C vacancies": {"r²SCAN": 12.07, "PBEsol": 11.91, "RPBE": 11.18, "optB86b-vdW": 11.68}}, "lowest of these routes": {"r²SCAN": "by W vacancies", "PBEsol": "by W vacancies", "RPBE": "by W vacancies", "optB86b-vdW": "by W vacancies"}}}, "notes_on_the_results": {"doubts": ["The route by C vacancies has doubts, which its own record lists."]}, "run_times": ["r²SCAN relaxation of the perfect supercell, in our DFT code (128 atoms): 47 s on 16 vCPUs (AMD EPYC).", "r²SCAN single points at the full cutoff, on the fine mesh with a search for lower electronic states, and on the coarse mesh, in our DFT code (128 atoms): 753 s on 16 vCPUs (AMD EPYC).", "single points in PBEsol, RPBE, optB86b-vdW, in our DFT code (128 atoms): 176 s on 8 vCPUs (AMD EPYC).", "relaxations of a reference crystal or molecule in each functional, in our DFT code, 8 runs (1 to 8 atoms): 8 to 70 s each on 8 vCPUs (AMD EPYC, Intel Xeon).", "a search for single sites' forms with the learned potential PET-OMat-S 1.0, which only proposes structures, 2 runs (128 atoms): 48 to 53 s each on 4 vCPUs (Intel Xeon).", "r²SCAN relaxations of one site, in our DFT code, 2 runs (128 atoms): 201 to 230 s each on 8 vCPUs (AMD EPYC 9755).", "r²SCAN single points at the full cutoff, on the fine mesh with a search for lower electronic states, and on the coarse mesh, in our DFT code, 5 runs (128 to 129 atoms): 33 to 49 s each on one H100.", "single points in PBEsol, RPBE, optB86b-vdW, in our DFT code, 3 runs (128 to 129 atoms): 11 to 25 s each on one H100.", "a search for forms and paths with the learned potential PET-OMat-S 1.0, which only proposes structures (129 atoms): 2,595 s on 8 vCPUs (AMD EPYC).", "a stretch of the search for the lowest path, which is many r²SCAN relaxations and elastic bands, in our DFT code (129 atoms): 710 s on one H100."]}